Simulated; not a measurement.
{"material": "amorphous SiO₂/largely crystalline HfO₂ with an oxide layer of 75% Ra and 25% Ta", "family": "dipole layers between amorphous silica and largely crystalline hafnia", "design": {"dopant": "Ra", "codopant": "Ta", "share": 25}, "added_cations_1e14_per_cm2": {"Ra": 5.44, "Ta": 1.81}, "method": "Learned potentials made this structure. NEP89 quenched the two films, and PET-MAD relaxed them, and then, with every mass set to 25 u, melted the middle of the stack at 5000 K, held it at 3200 K for 4.5 ps, cooled it to 1400 K in 9 ps and then to 100 K, and relaxed it. r²SCAN at 500 eV (PAW, Γ point, dipole correction) then relaxed it for up to 12 steps, towards 0.12 eV/Å. Atoms tagged 0 stayed where the potentials put them, and those tagged 2 moved as one body. The undoped stacks' and crystalline oxides' values were calculated beforehand in the DFT code, with the same PAW files. A threshold shift is the vacuum step of a blank, which is the same stack with a layer of HfO₂, less this stack's.", "check_against_measurements": "This method missed its check: for six elements, differences between mean shifts were 0.32 V off, where 0.25 was allowed and predicting no change gives 0.44. That supports a large change's direction, and not its size. The other quantities are unchecked. No measured shift was compared for Ra.", "limits": "There is no silicon channel, gate metal or fixed charge, and the layer was put at the interface by hand. The potentials have no explicit long-range electrostatics. PET-MAD's energies favour large dipoles more than r²SCAN's do, so it probably exaggerates differences between layers. The slab's free faces can set its gap. The melt's height is fixed by an assumed volume for each oxide, which the added thickness mostly repeats.", "note": "This is one small glass. Its step scatters from glass to glass by 0.6 to 1.2 V, depending on the layer, so only the mean of many is a prediction. A state's shares are as the DFT code divides it among the atoms, and another division would give other shares.", "zero_of_the_shifts": "The blank only adds HfO₂ to HfO₂, which should shift nothing, yet its vacuum step lies 0.26 ± 0.05 V from that of the stack with no layer, for an unknown cause. So the zero of these shifts is unsure by about that much, and those from the blank were mostly more negative than the measured ones.", "threshold_shift_of_all_cells_V": {"mean": -0.951, "standard_error": 0.089, "cells": 128, "mean_from_the_stack_with_no_layer": -0.686}, "r2SCAN": {"vacuum_step_hafnia_less_silica_eV": -0.54, "slab_gap_eV": 3.38, "highest_filled_state_shares": {"Si": 0.03, "O": 0.91, "Hf": 0.0, "Ra": 0.05, "Ta": 0.0}, "lowest_empty_state_shares": {"Si": 0.42, "O": 0.57, "Hf": 0.0, "Ra": 0.01, "Ta": 0.0}, "threshold_shift_V": -1.435, "largest_force_left_eV_per_angstrom": 0.052, "dopants": {"Ra": {"effective_coordination_number": 7.16, "oxygen_bond_angstrom": 2.865, "share_of_its_oxygens_on_Si": 0.5, "share_of_its_oxygens_on_Hf": 0.56}, "Ta": {"effective_coordination_number": 5.26, "oxygen_bond_angstrom": 1.938, "share_of_its_oxygens_on_Si": 0.18, "share_of_its_oxygens_on_Hf": 0.82}}, "Si_O_Si_bridges": 43, "oxygens_on_one_Si": 10, "O_O_bonds": 0}, "structure_from_the_learned_potentials": {"cell_angstrom": [10.5, 10.5, 30.0], "elements": "Si Si O O O Si O Si Si O O Si O O Si O O O O O O Si O O Si Si Si Si O O O Si O O O O Si O Si O O O O O Si O O O Si O O Si O Si O O Si O O O Si O Si O O O O O Si O Si O O O O Hf O Hf O Hf O O Hf O Hf Hf O O Hf O O O Hf O Hf O Hf O O O Hf O Hf O Hf Hf O Hf O O O O O O O O O O O O Hf O O O O Hf Hf O O Hf O O O Hf Hf Hf O Hf O O Hf O O O O Ra O Ra Ra O Ra Ta O O Ta O O O Ra O Ra O O", "tags": "0110110001000111101101101011110110011101111111001001001110100000110001002121111122221222211212122111112211122121112121212212121212222122211122111111111111111111111", "positions_angstrom": [[5.265, 9.789, 6.267], [7.553, 5.807, 9.375], [1.303, 5.646, 13.975], [4.364, 3.748, 6.672], [8.837, 5.576, 10.419], [1.708, 1.587, 15.6], [2.082, 4.79, 7.323], [4.171, 7.804, 8.281], [0.012, 1.104, 6.994], [3.476, 0.055, 12.409], [4.382, 6.175, 8.0], [0.307, 8.926, 6.003], [2.952, 1.602, 7.477], [6.928, 9.638, 10.352], [4.981, 10.013, 12.792], [8.74, 1.755, 12.768], [7.753, 8.057, 12.462], [5.263, 8.869, 7.645], [6.116, 0.718, 12.611], [4.884, 9.548, 14.314], [6.665, 4.502, 8.793], [8.5, 8.632, 13.845], [1.785, 2.93, 9.204], [0.81, 10.486, 6.106], [9.778, 0.573, 12.268], [8.231, 9.89, 6.24], [2.134, 7.587, 10.575], [6.708, 8.264, 11.214], [1.597, 2.806, 14.629], [0.911, 0.775, 12.224], [0.596, 0.721, 8.492], [7.103, 2.062, 12.48], [9.311, 0.44, 10.76], [3.448, 6.298, 5.632], [4.139, 8.991, 5.341], [0.904, 6.762, 9.814], [2.162, 0.027, 11.452], [7.666, 1.307, 9.064], [2.056, 1.378, 8.81], [5.296, 8.67, 11.918], [9.162, 8.8, 9.669], [9.499, 9.857, 13.305], [6.817, 2.778, 11.004], [2.42, 6.773, 11.932], [10.469, 5.425, 10.127], [6.824, 3.027, 13.711], [1.498, 8.148, 5.212], [10.365, 4.466, 8.799], [8.262, 10.302, 9.72], [6.758, 9.815, 5.581], [2.825, 8.132, 7.422], [6.719, 2.701, 9.358], [8.307, 6.558, 8.092], [2.994, 7.885, 5.815], [7.497, 9.199, 15.001], [2.71, 0.638, 10.062], [1.918, 5.284, 12.519], [8.932, 0.849, 6.631], [1.611, 9.035, 11.136], [9.318, 9.075, 5.314], [3.603, 5.219, 6.892], [0.397, 2.699, 6.884], [4.455, 2.186, 7.279], [5.073, 0.924, 6.442], [3.548, 7.884, 9.788], [0.572, 4.869, 11.53], [5.297, 2.321, 8.678], [10.45, 8.149, 7.421], [1.056, 3.74, 7.992], [6.658, 6.934, 10.232], [9.045, 8.014, 8.251], [8.076, 9.159, 7.673], [2.028, 5.674, 24.728], [4.002, 9.323, 19.152], [9.023, 5.674, 24.725], [0.195, 10.419, 20.655], [6.024, 6.528, 15.252], [3.711, 5.321, 20.567], [6.77, 4.759, 18.683], [7.592, 0.687, 20.62], [9.017, 2.864, 24.784], [2.022, 0.423, 24.734], [0.274, 1.715, 24.362], [0.278, 0.462, 22.779], [5.56, 8.414, 15.814], [9.03, 9.553, 23.265], [9.028, 0.425, 24.736], [0.274, 3.188, 22.976], [3.776, 6.964, 24.361], [8.998, 9.627, 21.237], [5.665, 6.911, 20.319], [5.525, 8.114, 24.788], [7.128, 5.515, 20.548], [5.521, 0.423, 24.721], [2.257, 8.232, 18.39], [7.283, 0.456, 22.778], [2.026, 4.301, 23.257], [0.538, 8.279, 19.764], [1.959, 4.32, 21.158], [0.294, 5.325, 19.411], [5.31, 3.048, 18.465], [5.588, 9.98, 21.064], [9.021, 4.299, 23.259], [7.261, 5.71, 22.779], [10.337, 6.624, 20.727], [3.767, 0.24, 20.634], [9.933, 0.11, 18.691], [5.518, 4.303, 23.261], [2.028, 2.866, 24.785], [8.524, 6.961, 20.13], [2.026, 8.116, 24.787], [2.084, 9.791, 21.173], [2.894, 6.737, 19.484], [2.827, 0.422, 15.429], [7.28, 8.434, 22.976], [7.44, 9.765, 19.208], [5.521, 5.672, 24.739], [9.372, 1.714, 20.785], [3.763, 0.454, 22.773], [5.25, 4.296, 16.649], [5.526, 9.545, 23.258], [5.518, 2.864, 24.785], [3.759, 4.18, 18.98], [3.776, 8.43, 22.968], [3.675, 8.4, 16.676], [3.77, 1.714, 24.355], [3.92, 0.293, 17.292], [3.772, 3.178, 22.96], [5.499, 4.388, 21.148], [7.275, 6.963, 24.363], [0.278, 8.434, 22.966], [0.28, 5.711, 22.774], [7.268, 3.184, 22.966], [0.124, 3.407, 20.369], [0.278, 6.967, 24.357], [2.027, 9.552, 23.259], [3.78, 5.707, 22.777], [5.891, 8.593, 19.21], [0.244, 0.993, 16.146], [1.113, 7.444, 17.0], [7.271, 1.717, 24.357], [9.03, 8.114, 24.788], [6.53, 7.363, 17.619], [9.042, 4.519, 21.15], [5.764, 9.837, 17.226], [9.077, 5.051, 13.649], [9.46, 7.52, 14.466], [1.648, 4.859, 17.08], [7.661, 1.365, 16.097], [2.285, 2.152, 17.106], [4.235, 3.219, 14.206], [6.631, 5.52, 16.798], [1.974, 10.256, 18.072], [1.339, 1.622, 19.983], [0.722, 1.338, 18.092], [3.092, 4.273, 12.338], [5.177, 1.823, 16.832], [8.231, 4.859, 16.21], [1.683, 8.351, 14.544], [10.343, 3.005, 18.366], [9.189, 8.229, 17.641], [6.745, 2.062, 19.496], [4.091, 1.434, 19.117]]}, "structure_after_r2SCAN": {"cell_angstrom": [10.5, 10.5, 30.0], "elements": "Si Si O O O Si O Si Si O O Si O O Si O O O O O O Si O O Si Si Si Si O O O Si O O O O Si O Si O O O O O Si O O O Si O O Si O Si O O Si O O O Si O Si O O O O O Si O Si O O O O Hf O Hf O Hf O O Hf O Hf Hf O O Hf O O O Hf O Hf O Hf O O O Hf O Hf O Hf Hf O Hf O O O O O O O O O O O O Hf O O O O Hf Hf O O Hf O O O Hf Hf Hf O Hf O O Hf O O O O Ra O Ra Ra O Ra Ta O O Ta O O O Ra O Ra O O", "tags": "0110110001000111101101101011110110011101111111001001001110100000110001002121111122221222211212122111112211122121112121212212121212222122211122111111111111111111111", "positions_angstrom": [[5.265, 9.789, 6.267], [7.531, 5.809, 9.364], [1.507, 5.446, 13.928], [4.364, 3.748, 6.672], [8.805, 5.584, 10.404], [1.29, 1.444, 15.3], [2.082, 4.79, 7.323], [4.171, 7.804, 8.281], [0.012, 1.104, 6.994], [3.426, 0.095, 12.357], [4.382, 6.175, 8.0], [0.307, 8.926, 6.003], [2.952, 1.602, 7.477], [6.848, 9.602, 10.245], [4.925, 10.034, 12.711], [8.665, 1.679, 12.809], [7.642, 7.982, 12.335], [5.263, 8.869, 7.645], [6.049, 0.721, 12.492], [4.841, 9.644, 14.252], [6.665, 4.502, 8.793], [8.4, 8.418, 13.732], [1.793, 2.928, 9.193], [0.81, 10.486, 6.106], [9.664, 0.477, 12.281], [8.231, 9.89, 6.24], [2.136, 7.523, 10.567], [6.605, 8.245, 11.129], [1.037, 2.705, 14.407], [0.805, 0.665, 12.188], [0.596, 0.721, 8.492], [7.058, 2.05, 12.466], [9.19, 0.451, 10.761], [3.448, 6.298, 5.632], [4.139, 8.991, 5.341], [0.872, 6.755, 9.801], [2.096, -0.022, 11.443], [7.642, 1.286, 8.978], [2.056, 1.378, 8.81], [5.205, 8.682, 11.843], [9.151, 8.816, 9.655], [9.366, 9.708, 13.243], [6.874, 2.742, 10.96], [2.466, 6.637, 11.856], [10.432, 5.421, 10.135], [6.704, 3.062, 13.615], [1.498, 8.148, 5.212], [10.365, 4.466, 8.799], [8.197, 10.294, 9.69], [6.758, 9.815, 5.581], [2.825, 8.132, 7.422], [6.728, 2.691, 9.343], [8.307, 6.558, 8.092], [2.994, 7.885, 5.815], [7.373, 8.844, 14.941], [2.65, 0.579, 10.044], [1.971, 5.132, 12.417], [8.932, 0.849, 6.631], [1.624, 8.948, 11.182], [9.318, 9.075, 5.314], [3.603, 5.219, 6.892], [0.397, 2.699, 6.884], [4.455, 2.186, 7.279], [5.073, 0.924, 6.442], [3.531, 7.88, 9.769], [0.532, 4.843, 11.516], [5.297, 2.321, 8.678], [10.45, 8.149, 7.421], [1.056, 3.74, 7.992], [6.568, 6.932, 10.126], [9.045, 8.014, 8.251], [8.076, 9.159, 7.673], [1.631, 5.456, 24.455], [3.648, 8.955, 19.016], [8.627, 5.456, 24.451], [-0.209, 10.19, 20.348], [5.38, 6.361, 15.056], [3.339, 5.071, 20.285], [6.316, 4.523, 18.41], [7.199, 0.461, 20.346], [8.62, 2.646, 24.511], [1.626, 0.205, 24.461], [-0.122, 1.497, 24.089], [-0.118, 0.244, 22.505], [5.298, 8.266, 15.629], [8.633, 9.335, 22.991], [8.632, 0.207, 24.462], [-0.123, 2.97, 22.702], [3.379, 6.746, 24.087], [8.615, 9.416, 20.981], [5.281, 6.668, 20.085], [5.128, 7.895, 24.514], [6.722, 5.267, 20.256], [5.124, 0.205, 24.447], [1.858, 8.024, 18.233], [6.886, 0.238, 22.504], [1.63, 4.083, 22.983], [0.166, 8.013, 19.502], [1.574, 4.116, 20.898], [-0.077, 5.124, 19.146], [4.928, 2.782, 18.143], [5.234, 9.809, 20.792], [8.624, 4.081, 22.985], [6.865, 5.492, 22.505], [9.895, 6.378, 20.456], [3.358, -0.02, 20.307], [9.658, -0.132, 18.362], [5.122, 4.085, 22.987], [1.631, 2.648, 24.512], [8.093, 6.72, 19.827], [1.629, 7.898, 24.513], [1.673, 9.549, 20.903], [2.596, 6.408, 19.061], [2.435, 0.32, 15.047], [6.883, 8.216, 22.702], [7.168, 9.543, 18.954], [5.124, 5.453, 24.465], [8.982, 1.482, 20.47], [3.367, 0.236, 22.5], [4.743, 4.083, 16.423], [5.129, 9.327, 22.984], [5.121, 2.646, 24.512], [3.376, 3.829, 18.8], [3.38, 8.212, 22.694], [3.369, 8.435, 16.341], [3.374, 1.496, 24.081], [3.559, 0.056, 16.902], [3.376, 2.96, 22.686], [5.117, 4.132, 20.898], [6.878, 6.745, 24.089], [-0.118, 8.216, 22.692], [-0.117, 5.493, 22.5], [6.871, 2.966, 22.692], [-0.247, 3.2, 20.061], [-0.118, 6.749, 24.083], [1.63, 9.334, 22.985], [3.383, 5.489, 22.503], [5.579, 8.392, 19.007], [-0.095, 0.774, 15.921], [0.898, 7.25, 16.758], [6.874, 1.499, 24.083], [8.634, 7.896, 24.514], [6.104, 7.145, 17.399], [8.655, 4.304, 20.876], [5.435, 9.623, 17.133], [9.288, 4.521, 13.789], [9.385, 7.287, 14.257], [1.7, 4.698, 16.78], [7.469, 0.826, 16.482], [1.955, 1.961, 16.791], [4.051, 2.834, 14.023], [6.119, 5.365, 16.54], [1.737, 10.089, 17.911], [0.988, 1.42, 19.765], [0.458, 1.134, 17.837], [3.046, 4.051, 12.096], [4.848, 1.571, 16.501], [7.818, 5.012, 16.024], [1.504, 8.16, 14.277], [10.031, 2.778, 18.096], [8.88, 7.687, 17.224], [6.45, 1.791, 19.078], [3.774, 1.141, 18.8]]}, "run_times": ["melt and quench of 2 cells with the learned potential PET-MAD, 64 runs (163 atoms): 2,093 to 5,482 s each on 4 vCPUs (AMD EPYC, Intel Xeon).", "r²SCAN relaxation, 128 runs (163 atoms): 359 to 2,235 s each on 16 vCPUs (AMD EPYC, Intel Xeon).", "HSE06 single point, 4 runs (163 atoms): 521 to 1,198 s each on 16 vCPUs (AMD EPYC, Intel Xeon)."]}